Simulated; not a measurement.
{"formula": "SrO2", "space_group": "I4/mmm", "property": "Seebeck coefficient against doping and temperature", "of": {"carriers": "electrons"}, "method": {"name": "Boltzmann equation at a constant relaxation time, on r²SCAN's bands with spin–orbit coupling", "program": "The DFT code and BoltzTraP2 26.3.1", "known_error": "In our only tests with gaps over 1 eV in r²SCAN, on three oxides and TiCoSb, whose gaps reach 2.2 eV, it fell short of all 14 measured coefficients, typically by a third."}, "notes": ["BoltzTraP2 interpolated the bands from 267 k-points that symmetry leaves distinct, and misses further points near the edges by about 1 meV.", "Each mass is that of one parabolic band with as many electrons and the same conductivity or Seebeck coefficient.", "The values without an axis are for grains of all orientations side by side.", "While one sign of carrier conducts, the coefficient depends on how the relaxation time changes with energy, and not on its length. The second set of values has scattering in proportion to the density of states, which in doped crystals missed measurements by more, nearly always falling short, and sometimes had the wrong sign.", "Doping only moves the Fermi level in the static crystal's bands, which is crude at 10²¹ per cm³. Phonon drag and polarons are left out, and whether the crystal can be so doped or so heated isn't calculated.", "The remaining notes are on the crystal's structure and ground state.", "A real form can lie above another if it is made at high pressure or temperature. DFT can also misrank two forms, as r²SCAN puts rutile above anatase, and hcp Co above bcc.", "The gap in r²SCAN is typically 20 to 30% too narrow, by our tests."], "values": {"net_doping_per_cm3": [1e+18, 1e+19, 1e+20, 1e+21], "seebeck_coefficient_microvolt_per_K": {"300 K": [-450, -256, -96, -92], "600 K": [-571, -376, -209, -162], "900 K": [-708, -512, -332, -215]}, "seebeck_coefficient_with_scattering_by_density_of_states_microvolt_per_K": {"300 K": [-400, -210, -67, 59], "600 K": [-492, -296, -116, 27], "900 K": [-561, -364, -174, -25]}, "seebeck_coefficient_by_axis_microvolt_per_K": {"a": {"300 K": [-450, -256, -95, -40], "600 K": [-549, -353, -174, -83], "900 K": [-637, -440, -254, -128]}, "c": {"300 K": [-449, -256, -109, -164], "600 K": [-690, -499, -356, -244], "900 K": [-859, -661, -470, -282]}}, "conductivity_over_relaxation_time_1e18_per_ohm_m_s": {"300 K": [0.047, 0.47, 4.7, 34], "600 K": [0.045, 0.45, 4.3, 34], "900 K": [0.038, 0.38, 3.7, 32]}, "conductivity_over_relaxation_time_by_axis_1e18_per_ohm_m_s": {"a": {"300 K": [0.062, 0.62, 6.2, 30], "600 K": [0.057, 0.56, 5.2, 26], "900 K": [0.039, 0.39, 3.6, 21]}, "c": {"300 K": [0.016, 0.16, 1.6, 44], "600 K": [0.021, 0.21, 2.5, 49], "900 K": [0.037, 0.37, 4.0, 54]}}, "fermi_level_above_the_conduction_band_bottom_eV": {"300 K": [-0.07, 0.0, 0.1, 0.31], "600 K": [-0.2, -0.08, 0.07, 0.27], "900 K": [-0.38, -0.19, -0.01, 0.22]}, "conductivity_mass_in_electron_masses": {"300 K": [0.6, 0.6, 0.61, 0.82], "600 K": [0.63, 0.63, 0.65, 0.84], "900 K": [0.73, 0.73, 0.76, 0.88]}, "seebeck_mass_in_electron_masses": {"300 K": [0.71, 0.71, 0.74, 3.3], "600 K": [0.92, 0.93, 1.1, 3.4], "900 K": [1.8, 1.8, 2.0, 3.6]}, "highest_power_factor_over_relaxation_time_1e10_W_per_m_K2_s": {"300 K": 29, "600 K": 88, "900 K": 150}, "doping_at_that_power_factor_per_cm3": {"300 K": 1e+21, "600 K": 1e+21, "900 K": 1e+21}, "seebeck_coefficient_at_that_power_factor_microvolt_per_K": {"300 K": -92, "600 K": -162, "900 K": -215}, "with_a_coefficient_of_at_least_100_microvolt_per_K": {"highest_power_factor_over_relaxation_time_1e10_W_per_m_K2_s": {"300 K": 4.4}, "doping_at_that_power_factor_per_cm3": {"300 K": 7e+19}, "seebeck_coefficient_at_that_power_factor_microvolt_per_K": {"300 K": -120}}, "gap_of_these_bands_eV": 3.47}, "structure": {"cell": {"a": 3.538, "c": 6.674}, "sites": [["Sr", "2a", 0, 0, 0], ["O", "4e", 0, 0, 0.3885]], "relaxed_in": "r²SCAN", "starting_structure": "a measured one from the Crystallography Open Database"}, "ground_state": {"method": "r²SCAN", "program": "dft", "energy_above_hull_meV_per_atom": 9, "magnetic_order": "none"}, "notes_on_the_results": {"notes": ["The bands have a gap of 3.47 eV, against a gap of 3.48 eV without spin–orbit coupling.", "Within 0.3 eV of their bottom, the conduction bands have minima at the zone-boundary point k = (0, 0, 1) (one valley) and at a point near k = (0, 0, 0.63) (2 valleys, 0.29 eV higher). Here k is in the reciprocal axes of the conventional cell. Valleys with a barrier of under 15 meV between them count as one.", "The highest power factor is sought among the dopings of 10¹⁷ to 10²¹ per cm³ that give the coefficient the carriers' own sign, and leave the Fermi level within 0.5 eV of the gap. At 300, 600 and 900 K it is still rising at one of those limits. At 300 K its coefficient is under 100 μV/K in size, so the carriers' own conduction of heat would leave a poor thermoelectric.", "The remaining notes are on the crystal's structure and ground state.", "The crystal lies 9 meV per atom above another structure of this formula, one from OQMD in space group C2/c."]}, "run_times": {"this_property": ["r²SCAN+SOC single point with band energies, 3 runs (3 atoms, 200 k-points): from 6 s (bands at 89 k-points) to 15 s (bands at 175 k-points) on 4 vCPUs (AMD EPYC), summing to 27 s.", "BoltzTraP2, band interpolation and Boltzmann transport (3 atoms, 4 bands, 267 irreducible k-points): 9 s on 4 vCPUs (Intel Xeon).", "BoltzTraP2, band interpolation and search for valleys (3 atoms, 4 bands, 267 irreducible k-points): 6 s on 4 vCPUs (Intel Xeon).", "Together these used 2.8 vCPU-minutes."]}}